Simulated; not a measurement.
{"formula": "LaInS2", "space_group": "P6_3/mmc", "property": "effective masses", "method": {"name": "r²SCAN+rVV10 without spin–orbit coupling or phonons, as the bare bands' conductivity masses, averaged over each edge's carriers at 300 K", "program": "The DFT code and BoltzTraP2 26.3.1", "known_error": "In our tests against HSE06 with spin–orbit coupling, r²SCAN's mean masses were 8% off for the electrons of 12 semiconductors and 13% off for the holes of nine, which were mostly too light."}, "notes": ["A carrier's mass is the harmonic mean over directions.", "The distance to the next band is the least at one k-point, among the states within 0.1 eV of the edge.", "The remaining notes are on the crystal's structure and ground state.", "The gap in r²SCAN+rVV10 is typically 20 to 30% too narrow, by our tests."], "values": {"electron_mass_mₑ": 0.8, "electron_masses_by_direction_mₑ": {"in the ab plane": 0.78, "along c": 0.83}, "electron_density_of_states_mass_mₑ": 1.2, "effective_density_of_conduction_states_at_300_K_per_cm3": 3.1e+19, "conduction_bottom_at": "K", "distance_to_the_next_conduction_band_eV": 0.23, "hole_mass_mₑ": 0.42, "hole_masses_by_direction_mₑ": {"in the ab plane": 0.58, "along c": 0.28}, "hole_density_of_states_mass_mₑ": 0.43, "effective_density_of_valence_states_at_300_K_per_cm3": 7.2e+18, "valence_top_at": "Γ", "distance_to_the_next_valence_band_eV": 1.03}, "structure": {"cell": {"a": 4.215, "c": 14.838}, "sites": [["La", "2a", 0, 0, 0], ["In", "2c", "1/3", "2/3", 0.25], ["S", "4f", "1/3", "2/3", 0.6051]], "relaxed_in": "r²SCAN+rVV10", "starting_structure": "a calculated one from the Alexandria database"}, "ground_state": {"method": "r²SCAN+rVV10", "program": "dft", "energy_above_hull_meV_per_atom": 150, "magnetic_order": "none"}, "run_times": {"this_property": ["r²SCAN+rVV10 single point with band energies, 2 runs (8 atoms, 72 k-points): 15 s (bands at 28 k-points) and 15 s (bands at 48 k-points) on 4 vCPUs (AMD EPYC).", "r²SCAN+rVV10 single point with band energies, 4 runs (8 atoms, 72 k-points): from 7 s (bands at 94 k-points) to 15 s (bands at 320 k-points) on 16 vCPUs (AMD EPYC), summing to 45 s.", "BoltzTraP2, band interpolation and Boltzmann transport (8 atoms, 4 bands, 259 irreducible k-points): 19 s on 4 vCPUs (AMD EPYC).", "Together these used 15 vCPU-minutes."]}}